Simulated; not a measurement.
{"formula": "RhPdPtSn", "space_group": "F-43m", "property": "optical response and colour of a metal", "method": {"name": "r²SCAN", "program": "dft", "known_error": "In our tests on 21 metals, its reflectance near 633 nm missed the measured one by 4 percentage points in the median, but by 19 to 28 in copper, TiN and AuAl₂, and in an earlier test by 38 in VN."}, "notes": ["The spectrum is that of independent particles, without local fields or spin–orbit coupling. The free electrons' damping isn't calculated, but taken as 0.1 eV. The transitions between bands are smeared by 0.1 eV, and their lifetimes, which would smooth peaks and dips, are left out.", "A reflectance is a flat surface's at normal incidence, and the colour is that of its mirror reflection in daylight. They and ε are means over polarisations. The film is free-standing and has that mean ε, and the sunlight is AM1.5G. The sphere is far smaller than the wavelength, and a value for a range is a mean over photon energy.", "The lowest plasmon is taken as the first energy at which ε₁ rises through zero with an ε₂ under 2, or under 5 if that zero is sharp. The strongest peak of energy loss can lie far higher. Over 8 eV ε₁ often grazes zero, so the plasmon can be many eV wide, and another zero could have counted. Its energy hasn't been tested against measurement."], "structure": {"cell": {"a": 6.335}, "sites": [["Rh", "4a", 0, 0, 0], ["Pd", "4c", 0.25, 0.25, 0.25], ["Pt", "4b", 0.5, 0.5, 0.5], ["Sn", "4d", 0.75, 0.75, 0.75]], "relaxed_in": "r²SCAN", "starting_structure": "a calculated one from the Alexandria database"}, "values": {"unscreened_plasma_energy_of_free_electrons_eV": 4.91, "lowest_plasmon_eV": 17.15, "interband_onset_eV": null, "reflectance_percent": {"450 nm": 50, "550 nm": 56, "633 nm": 54, "650 nm": 54}, "permittivity_at_633_nm": {"ε1": -0.77, "ε2": 20}, "interband_ε2": {"0.5 eV": 51, "0.75 eV": 42, "1 eV": 30, "1.25 eV": 32, "1.5 eV": 21, "2 eV": 20, "3 eV": 9.9, "5 eV": 8.1}, "plasmonic_quality_−ε1/ε2_at_633_nm": 0.04, "colour_CIELAB": {"L*": 79, "a*": -3, "b*": 6, "C*": 6}, "sunlight_absorbed_by_an_opaque_piece_percent": 41, "daylight_through_a_10_nm_film_percent": 25, "absorption_of_a_small_sphere_in_water_um2_per_um3": {"400 to 700 nm": 19, "700 to 1350 nm": 5.6}, "mean_interband_ε2_from_800_to_2500_nm": 36}, "ground_state": {"method": "r²SCAN", "program": "dft", "energy_above_hull_meV_per_atom": 91, "magnetic_order": "none"}, "notes_on_the_results": {"notes": ["The mean ε₁ first rises through zero at 3.09 eV, but with an ε₂ of 10 that is too damped to count as a plasmon. The lowest zero that is sharp, or has little loss, is the plasmon at 17.15 eV.", "Up to 8 eV, the mean ε₂ of the transitions between bands has a local peak of 54 at 0.6 eV. It is already over 1 at 0.3 eV, the lowest energy that is looked at, so no onset is given. A clear window, in which it stays under 1 just above the plasmon, is looked for only where the plasmon lies under 5 eV.", "The absorption of a small sphere of it in water has no strong, clear peak between 0.5 and 5 eV, but rises to 58 μm² per μm³ by 5 eV. The sphere's plasmon needs ε₁ near −3.5 and a small ε₂."]}, "run_times": {"this_property": ["r²SCAN single point with independent-particle optics (4 atoms, 1,024 k-points, 70 bands, k·p interpolation between the k-points): 48 s on 4 vCPUs (Intel Xeon)."]}}